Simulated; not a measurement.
{"fragment": "H", "formula": "H", "covered_by": "H*, 10 in the cell, or 9.8 a nm²", "face": "Ru(0001)", "about": "Part of a network of reactions for the thermal atomic layer deposition of Ru on itself. The slab was cut from the crystal at rev-vdW-DF2's lattice (a = 2.711, c = 4.276 Å), and is 6.4 Å thick, with its lowest 50% of atoms held. In rev-vdW-DF2's tests of this slab with Cl, CO and an adatom, a finer k-mesh than the energies' moved an energy of adsorption by up to 0.01 eV (0.5%), a wider cell (where the site was the same) by 0.01 eV (0.6%), and more held layers by 0.07 eV (3.3%), where the percentages are of those energies' mean size.", "method": "Plane-wave PAW DFT in our DFT code. rev-vdW-DF2 made the structures and vibrations, from starts that learned potentials proposed, and r²SCAN+rVV10, optB88-vdW and RPBE are single points on those structures. optB88-vdW is close kin to rev-vdW-DF2, so their agreement shows little. RPBE has no dispersion, so it binds large fragments too weakly, to the slab and to each other. A star marks what is adsorbed. Energies are electronic, with no zero-point energy unless they say so. PET-MAD ran with D3 dispersion. The slab is Ru64, with its lowest 32 atoms held, in a cell of 1.02 nm² by 20 Å, with a dipole correction. Its k-mesh is 2×2 shifted for structures and 3×3 shifted for energies, which are extrapolated from a Gaussian smearing of 0.2 eV. Each energy had a search for lower electronic states. rev-vdW-DF2's also tested for a magnet, and the other methods have spin only where it found one. In a bond or a structure the slab's atoms are marked (s) and the layer's (l), and z is from the slab's highest atom under the layer alone. Atoms count as bonded within 1.22 times the sum of their covalent radii plus 0.1 Å, and hollows of different stacking aren't told apart. Wavenumbers are with the slab held still, so by the reduced mass the stretch of a bond to one of its atoms is too low, by up to about half where that atom is much the lighter. The layer is held still too, so the stretch of a heavy atom's bond to one of its light atoms can be several times too low. The layer's copies are spectators, and whatever the equation names is added to them. Every structure has that same count, which stay whole on the slab but are arranged anew, and its energy is taken against the layer alone, as its own search arranged it, which needn't be the lowest way. What is added can squeeze the spectators into the rest of a small cell, which can cost more than on a wide face at this coverage. Only a metal atom that is added, bare or in a complex, may bond to spectators, and not if one of its ligands is their like. Any other bond to one counts as another species, and so as another step. Whether such a layer would form, or last at a process's temperature, isn't tested here.", "the_layer_alone_in_rev-vdW-DF2": {"copies_by_their_bonds": {"H to 3 Ru": 10}}, "known_errors": ["Against 9 binding energies of H, O and small molecules on Ru, Rh and Ir, derived from measurements, the mean absolute error was 0.33 eV (29% of the mean size) in rev-vdW-DF2, 0.49 (43%) in r²SCAN+rVV10, 0.33 (29%) in optB88-vdW and 0.29 (25%) in RPBE. In rev-vdW-DF2, all of them were too strong. RPBE's error is mostly that of NH₃ and two alkanes, which it binds too weakly or not at all. In rev-vdW-DF2, 7 differences between them of over 0.2 eV (0.61 on average) were 25% off, and 100% had the right sign. So rev-vdW-DF2 missed our pass mark (0.2 eV and 25%, with differences under 50% off and 85% right in sign). Trends between faces are barely tested. No measured case had a halogen, a precursor or a large ligand, or was on Mo or a compound.", "That check is of clean faces. Among spectators only two values were checked, water's binding among O on Ru and CO's barrier to burning among O on Rh (with 0.44 of a layer, against the measured 0.5), and the mean absolute error was 0.18 eV (20% of the mean size) in rev-vdW-DF2, 0.33 (37%) in r²SCAN+rVV10, 0.18 (21%) in optB88-vdW and 0.27 (30%) in RPBE. These are too few for a pass.", "A lower arrangement may exist. A fragment that is no step's reactant has seldom had such a start.", "Of 161 random states and tops on covered faces, a search twice as long from another seed found one lower by over 0.1 eV for 29 (18%), by 1.12 eV at most, and only a higher one for 25. It found one for 1 of the 2 that had none.", "In 14 random cases with no spin in the narrower cells, VASP's r²SCAN+rVV10 gave the saddles' heights over their two ends within 0.008 eV of this program's on average (1.0% of their mean size), and 0.04 eV at worst."], "search": "The learned potential PET-MAD relaxed 72 starts, and then 32 changes to the lowest. Another learned potential relaxed the lowest again. DFT relaxed 5 of the proposed structures.", "reaction": "0.5 H2(g) → H*", "its_energy_eV": {"covered": {"rev-vdW-DF2": -0.53, "r²SCAN+rVV10": -0.63, "optB88-vdW": -0.46, "RPBE": -0.37, "range": "0.26 eV, 52% of their mean size (0.17 eV without RPBE)", "signs": "agree"}, "clean": {"rev-vdW-DF2": -0.62, "r²SCAN+rVV10": -0.73, "optB88-vdW": -0.56, "RPBE": -0.47}}, "rise_from_the_clean_face_eV": {"rev-vdW-DF2": 0.09, "r²SCAN+rVV10": 0.1, "optB88-vdW": 0.09, "RPBE": 0.1, "range": "0.01 eV, of values near zero (0.01 eV without RPBE)", "signs": "agree"}, "in_rev-vdW-DF2": {"bonded": "H to 3 Ru", "bonded_on_the_clean_face": "H to 3 Ru", "bonds_to_the_slab_Å": {"H1–Ru(s)": [1.87, 1.89, 1.9]}, "bader_charge_e": -0.23, "work_function_eV": {"the_layer_alone": 5.28, "with_it": 5.27}, "wavenumbers_cm-1": "813 856 1124", "to_the_nearest_spectators_Å": ["H1–H(l) 2.69", "H1–H(l) 2.73", "H1–H(l) 2.73"], "structure_Å": "H1 0.00 0.00 1.03; Ru(s) -0.01 -1.57 -0.03; Ru(s) -1.38 0.79 0.00; Ru(s) 1.35 0.79 0.00; H(l) 2.69 0.01 1.03; H(l) -1.38 -2.36 1.02; H(l) 1.35 2.37 1.03"}, "run_times": ["a search for a fragment's layers with the learned potential PET-MAD (88 atoms): 776 s on 16 vCPUs (AMD EPYC).", "anneals by molecular dynamics, and relaxations with a learned potential, and not DFT (74 atoms): 102 s on one shared H100.", "relaxations with a learned potential, and not DFT, 2 runs (74 to 75 atoms): 1 s each on one shared H100.", "rev-vdW-DF2 relaxation of a slab in our DFT code, 9 runs (74 to 75 atoms): 25 to 97 s each on 16 vCPUs (AMD EPYC, Intel Xeon).", "rev-vdW-DF2 single point on a slab in our DFT code, with a search for lower electronic states, 4 runs (74 to 75 atoms): 22 to 420 s each on 16 vCPUs (AMD EPYC, Intel Xeon).", "a search for a fragment's poses with the learned potential PET-MAD (65 atoms): 41 s on 16 vCPUs (AMD EPYC).", "a search for a fragment's poses among spectators with the learned potential PET-MAD (75 atoms): 181 s on 16 vCPUs (Intel Xeon).", "r²SCAN+rVV10 single point on a slab in our DFT code, with a search for lower electronic states, 2 runs (74 to 75 atoms): 155 to 348 s each on 16 vCPUs (AMD EPYC, Intel Xeon).", "optB88-vdW single point on a slab in our DFT code, with a search for lower electronic states, 2 runs (74 to 75 atoms): 31 to 45 s each on 16 vCPUs (AMD EPYC, Intel Xeon).", "RPBE single point on a slab in our DFT code, with a search for lower electronic states, 2 runs (74 to 75 atoms): 30 to 43 s each on 16 vCPUs (AMD EPYC).", "rev-vdW-DF2 force constants of an adsorbate by finite differences in our DFT code (75 atoms): 147 s on 16 vCPUs (Intel Xeon)."]}